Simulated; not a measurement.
{"formula": "C7H11MnN2O4P", "space_group": "P2_1", "property": "altermagnetism and spin splitting", "method": {"name": "r²SCAN+rVV10", "program": "dft", "known_error": "Its classing of a given order agreed with a second analysis for all 137 antiferromagnets in our tests, and r²SCAN overstated the largest splitting by 40% in the one metal that we set against photoemission (Yang et al., arXiv:2405.12575)."}, "notes": ["These values belong to the calculated collinear order, which may well not be the real one, and another order would have others.", "A mean splitting is over a k-mesh with points where symmetry allows no splitting, which in our tests made it typically 5% too low, and can hide most of a small one.", "The remaining notes are on the crystal's structure and ground state.", "Without a U, the gap in r²SCAN+rVV10 of a compound with moments on an open d shell can be several times too narrow.", "r²SCAN+rVV10 can choose the wrong magnetic order, or give one to a crystal that really has none."], "caution": "Some of these results are doubtful; see the notes after them.", "structure": {"cell": {"a": 5.071, "b": 10.105, "c": 9.32, "beta": 90.96}, "sites": [["N", "2a", 0.0185, 0, 0.1892], ["N", "2a", 0.2252, 0.7262, 0.7182], ["H", "2a", 0.0498, 0.5936, 0.3987], ["H", "2a", 0.0177, 0.9752, 0.8705], ["H", "2a", 0.1228, 0.3099, 0.7424], ["H", "2a", 0.1616, 0.9868, 0.4063], ["H", "2a", 0.1709, 0.9521, 0.1411], ["H", "2a", 0.2775, 0.0517, 0.9056], ["H", "2a", 0.2872, 0.1173, 0.3001], ["H", "2a", 0.3385, 0.4464, 0.7179], ["H", "2a", 0.3576, 0.3846, 0.4984], ["H", "2a", 0.4087, 0.7408, 0.3165], ["H", "2a", 0.4914, 0.3696, 0.2458], ["Mn", "2a", 0.1377, 0.6698, 0.959], ["C", "2a", 0.0981, 0.6512, 0.6201], ["C", "2a", 0.1102, 0.0599, 0.3235], ["C", "2a", 0.1578, 0.6551, 0.475], ["C", "2a", 0.1936, 0.4031, 0.7897], ["C", "2a", 0.3579, 0.7381, 0.4293], ["C", "2a", 0.4109, 0.8097, 0.6728], ["C", "2a", 0.4854, 0.8175, 0.5305], ["P", "2a", 0.3621, 0.3774, 0.9609], ["O", "2a", 0.0948, 0.0637, 0.868], ["O", "2a", 0.1683, 0.3106, 0.0616], ["O", "2a", 0.3885, 0.7988, 0.0687], ["O", "2a", 0.4275, 0.5186, 0.0111]], "relaxed_in": "r²SCAN+rVV10", "starting_structure": "a measured one from the Crystallography Open Database"}, "values": {"is_altermagnet": true, "largest_spin_moment_within_a_sphere_μB": 4.14, "wave_type": "d", "mean_splitting_in_the_top_1_eV_of_filled_states_eV": 0.002, "mean_splitting_in_the_bottom_1_eV_of_empty_states_eV": 0.0, "largest_splitting_in_those_filled_states_eV": 0.008, "is_clearly_below_other_sorts_of_order": false, "best_other_order_less_best_altermagnet_meV_per_magnetic_atom": 0.0}, "ground_state": {"method": "r²SCAN+rVV10", "program": "dft", "energy_above_hull_meV_per_atom": 150, "magnetic_order": "antiferromagnetic"}, "notes_on_the_results": {"notes": ["In the calculated order, spins are parallel out to 5.07 Å, and opposed in all of the Mn–Mn pairs at 5.30 Å and in all at 6.29 Å. The real crystal's pattern can be another.", "It is an altermagnet, of d-wave type. No translation or inversion takes one spin's atoms to the other's, but a twofold screw rotation does. So the two spins' bands are split, with a sign that changes across two surfaces through Γ. Of the orders that were searched, the best that isn't an altermagnet lies within 0.5 meV per Mn of it, which is too close to rank. That compares the best order of each sort on the structure and k-points of the search's rougher runs, and so leaves out what each gains by relaxing. The two oppose about the same shares of the near pairs of spins, so a list of orders by those shares may show them as one. An order that alternates from cell to cell is no altermagnet. For each of the 7 distinct ways to double the cell, the one that is most like this order was also run, with no atom moved from this order's own relaxed structure. The lowest of those, which alternates across the (001) planes, lies within 0.5 meV per Mn of it, which is too close to rank. The energy that is given for the best other order counts the lowest of the doubled cells too.", "The splittings leave out spin–orbit coupling, and are between each band and the same band of the other spin at its k-point. The largest splitting found in the top 1 eV of the filled states is 0.008 eV, between −0.01 and 0.00 eV from the valence top, at a point near k = (0.22, 0.22, −0.22). Bands are paired in order of energy, which understates a splitting where they cross. Here k is in the reciprocal axes of the conventional cell.", "The remaining notes are on the crystal's structure and ground state.", "Its volume ends 5% smaller than in the measured structure from which it began. The calculation leaves out thermal and zero-point expansion."]}, "run_times": {"this_property": ["r²SCAN+rVV10 single point, 8 runs (spin-polarised): from 37 s (52 atoms, 48 k-points) to 61 s (104 atoms, 24 k-points) on 16 vCPUs (AMD EPYC), summing to 6.3 min."]}}